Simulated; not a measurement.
{"material": "amorphous SiO₂/largely crystalline HfO₂ with an oxide layer of 75% Be and 25% Tb", "family": "dipole layers between amorphous silica and largely crystalline hafnia", "design": {"dopant": "Be", "codopant": "Tb", "share": 25}, "added_cations_1e14_per_cm2": {"Be": 5.44, "Tb": 1.81}, "method": "Learned potentials made this structure. NEP89 quenched the two films, and PET-MAD relaxed them, and then, with every mass set to 25 u, melted the middle of the stack at 5000 K, held it at 3200 K for 4.5 ps, cooled it to 1400 K in 9 ps and then to 100 K, and relaxed it. r²SCAN in our DFT code at 500 eV (PAW, Γ point, dipole correction) then relaxed it for up to 12 steps, towards 0.12 eV/Å. Atoms tagged 0 stayed where the potentials put them, and those tagged 2 moved as one body. The undoped stacks' and crystalline oxides' values were calculated beforehand in our DFT code, with the same PAW files. A threshold shift is the vacuum step of a blank, which is the same stack with a layer of HfO₂, less this stack's. The learned potential is poor for open 4f shells, so it melted Y in place of Tb, and only the DFT relaxation tells the two apart. There Tb is trivalent, with its 4f electrons held in the core, so their levels are left out of the gap.", "check_against_measurements": "This method missed its check: for six elements, differences between mean shifts were 0.32 V off, where 0.25 was allowed and predicting no change gives 0.44. That supports a large change's direction, and not its size. The other quantities are unchecked. No measured shift was compared for Be. No measured shift was compared for Tb.", "limits": "There is no silicon channel, gate metal or fixed charge, and the layer was put at the interface by hand. The potentials have no explicit long-range electrostatics. PET-MAD's energies favour large dipoles more than r²SCAN's do, so it probably exaggerates differences between layers. The slab's free faces can set its gap. The melt's height is fixed by an assumed volume for each oxide, which the added thickness mostly repeats.", "note": "This is one small glass. Its step scatters from glass to glass by 0.6 to 1.2 V, depending on the layer, so only the mean of many is a prediction. A state's shares are as our DFT code divides it among the atoms, and another division would give other shares.", "caution": "Some of these results are doubtful; see the notes after them.", "zero_of_the_shifts": "The blank only adds HfO₂ to HfO₂, which should shift nothing, yet its vacuum step lies 0.26 ± 0.05 V from that of the stack with no layer, for an unknown cause. So the zero of these shifts is unsure by about that much, and those from the blank were mostly more negative than the measured ones. This layer's mean shift is negative from the blank and positive from the stack with no layer, so the calculation doesn't show which way it moves a threshold.", "threshold_shift_of_all_cells_V": {"mean": -0.131, "standard_error": 0.073, "cells": 128, "mean_from_the_stack_with_no_layer": 0.133}, "r2SCAN": {"vacuum_step_hafnia_less_silica_eV": -2.188, "slab_gap_eV": 3.778, "highest_filled_state_shares": {"O": 0.93, "Si": 0.02, "Hf": 0.0, "Be": 0.04, "Tb": 0.0}, "lowest_empty_state_shares": {"O": 0.4, "Si": 0.0, "Hf": 0.6, "Be": 0.0, "Tb": 0.0}, "threshold_shift_V": 0.819, "largest_force_left_eV_per_angstrom": 0.076, "dopants": {"Be": {"effective_coordination_number": 3.25, "oxygen_bond_angstrom": 1.585, "share_of_its_oxygens_on_Si": 0.53, "share_of_its_oxygens_on_Hf": 0.53}, "Tb": {"effective_coordination_number": 5.02, "oxygen_bond_angstrom": 2.247, "share_of_its_oxygens_on_Si": 0.27, "share_of_its_oxygens_on_Hf": 0.64}}, "Si_O_Si_bridges": 43, "oxygens_on_one_Si": 10, "O_O_bonds": 0}, "structure_from_the_learned_potentials": {"cell_angstrom": [10.5, 10.5, 28.0], "elements": "O O Si O O O O Si Si O O Si O O O Si O O Si Si Si O O Si O O O Si O O Si Si O O O O O Si Si O O O Si Si O O Si O O Si O O O O O O O O O Si O Si Si O O O O Si Si O O Si Hf O O O Hf Hf O O O Hf O Hf O Hf Hf O O Hf Hf O O O O Hf O O O O Hf Hf O Hf Hf O O O O O O O O O Hf Hf Hf Hf O O O O O Hf O O Hf O O O O Hf O O O Hf Hf O O O Hf O O O O Be O Be O O O Be O Tb Be O O Tb Be O Be", "tags": "10001011101011000110110111110011001110110101000100010101111001010000100011221212111121222222212221121212211211221112122212211111111212221122122111111111111111111", "positions_angstrom": [[1.06, 2.011, 15.069], [0.514, 7.755, 8.177], [7.578, 5.099, 6.216], [5.448, 2.96, 7.57], [10.236, 10.194, 11.085], [6.96, 9.418, 5.998], [7.782, 5.127, 14.952], [9.149, 5.684, 14.214], [2.623, 0.564, 9.641], [1.35, 4.02, 5.631], [3.787, 1.973, 14.628], [0.034, 3.964, 6.616], [1.269, 1.44, 9.88], [4.743, 9.393, 12.932], [3.249, 5.728, 5.862], [6.077, 6.374, 8.469], [7.47, 6.648, 5.642], [9.893, 6.16, 9.99], [10.219, 1.041, 10.24], [3.808, 7.034, 6.626], [6.236, 4.222, 10.253], [9.337, 2.223, 10.99], [5.039, 7.69, 5.797], [7.733, 2.465, 10.793], [1.018, 6.874, 11.947], [9.16, 7.913, 11.838], [6.976, 1.034, 10.842], [3.159, 4.953, 13.647], [6.71, 7.757, 7.902], [0.316, 5.029, 7.807], [6.761, 10.248, 9.839], [4.182, 9.323, 11.356], [4.504, 6.445, 8.0], [2.979, 3.756, 7.703], [8.116, 0.368, 16.832], [3.169, 0.069, 11.102], [6.822, 3.577, 11.687], [4.164, 3.02, 8.527], [9.997, 6.497, 11.568], [8.674, 9.795, 13.668], [4.05, 3.232, 5.379], [1.978, 6.139, 9.678], [5.555, 2.891, 5.964], [8.432, 8.285, 13.304], [9.461, 0.794, 8.81], [3.743, 1.508, 8.935], [9.966, 0.881, 7.28], [5.395, 9.476, 10.315], [0.534, 10.145, 6.968], [2.902, 4.169, 6.111], [2.411, 9.718, 8.707], [6.226, 5.853, 10.014], [6.595, 4.036, 5.451], [4.583, 4.439, 14.182], [0.008, 2.388, 7.003], [6.056, 9.122, 15.191], [6.894, 7.801, 13.073], [3.276, 5.627, 12.144], [3.362, 7.96, 11.092], [0.559, 6.25, 8.818], [9.084, 4.483, 6.05], [5.577, 8.251, 13.885], [1.488, 8.949, 7.621], [4.71, 3.772, 9.865], [8.576, 0.774, 6.47], [6.12, 1.372, 5.788], [6.996, 5.216, 7.751], [7.029, 0.372, 6.724], [2.452, 6.62, 11.19], [2.605, 8.134, 6.735], [6.599, 0.377, 8.349], [6.583, 7.89, 6.278], [1.512, 1.996, 17.187], [5.323, 9.084, 18.665], [6.398, 5.53, 22.613], [1.479, 0.282, 20.807], [3.993, 3.742, 18.499], [2.59, 9.029, 21.089], [9.053, 2.733, 14.685], [9.256, 3.78, 20.609], [5.631, 4.286, 17.528], [1.301, 5.5, 16.508], [9.157, 7.3, 14.359], [9.482, 3.742, 18.462], [3.956, 2.032, 22.578], [1.604, 8.959, 17.081], [0.004, 0.278, 22.194], [4.009, 0.282, 20.613], [9.205, 2.031, 22.569], [2.593, 2.031, 21.098], [7.84, 5.529, 21.085], [9.203, 5.534, 22.565], [6.4, 9.025, 22.614], [2.781, 2.01, 18.942], [1.147, 2.03, 22.621], [5.255, 0.276, 22.198], [4.007, 3.779, 20.614], [2.81, 9.002, 18.848], [8.145, 7.409, 16.94], [6.726, 3.777, 20.806], [4.103, 7.341, 18.494], [5.253, 7.277, 22.192], [10.432, 5.035, 14.958], [5.254, 3.778, 22.199], [7.842, 2.029, 21.091], [8.073, 5.527, 18.829], [3.23, 5.55, 19.027], [1.476, 3.78, 20.808], [6.369, 2.683, 15.33], [5.526, 0.356, 16.91], [9.254, 7.278, 20.602], [6.726, 0.278, 20.804], [0.095, 1.954, 18.658], [5.701, 7.048, 17.3], [6.712, 2.082, 17.296], [0.001, 3.779, 22.197], [6.741, 8.992, 17.208], [2.59, 5.531, 21.092], [1.146, 5.532, 22.615], [9.258, 0.283, 20.606], [2.868, 0.355, 16.977], [4.004, 7.277, 20.607], [6.399, 2.026, 22.618], [4.204, 0.321, 18.525], [8.064, 1.999, 18.943], [0.1, 9.004, 18.678], [9.437, 0.213, 18.47], [5.28, 2.056, 18.716], [2.869, 7.123, 16.939], [0.142, 5.49, 18.408], [2.654, 3.799, 16.988], [0.001, 7.279, 22.189], [0.368, 7.355, 16.731], [1.473, 7.28, 20.797], [3.956, 9.027, 22.564], [7.84, 9.028, 21.084], [7.09, 5.578, 16.984], [8.04, 9.113, 18.896], [6.724, 7.279, 20.796], [1.148, 9.026, 22.614], [9.559, 7.276, 18.401], [9.205, 9.03, 22.559], [3.955, 5.532, 22.569], [8.089, 3.665, 16.973], [2.419, 5.971, 14.782], [4.954, 3.068, 14.656], [2.531, 8.907, 15.244], [3.156, 7.362, 15.171], [9.301, 5.439, 12.589], [7.383, 3.326, 9.441], [0.29, 0.145, 16.782], [10.421, 3.362, 15.151], [4.51, 7.234, 14.402], [9.566, 0.687, 14.967], [7.76, 3.47, 15.137], [2.102, 3.748, 13.525], [7.95, 9.225, 9.998], [4.12, 10.449, 15.106], [9.157, 9.19, 10.838], [0.204, 3.581, 16.78], [2.356, 2.515, 14.303]]}, "structure_after_r2SCAN": {"cell_angstrom": [10.5, 10.5, 28.0], "elements": "O O Si O O O O Si Si O O Si O O O Si O O Si Si Si O O Si O O O Si O O Si Si O O O O O Si Si O O O Si Si O O Si O O Si O O O O O O O O O Si O Si Si O O O O Si Si O O Si Hf O O O Hf Hf O O O Hf O Hf O Hf Hf O O Hf Hf O O O O Hf O O O O Hf Hf O Hf Hf O O O O O O O O O Hf Hf Hf Hf O O O O O Hf O O Hf O O O O Hf O O O Hf Hf O O O Hf O O O O Be O Be O O O Be O Tb Be O O Tb Be O Be", "tags": "10001011101011000110110111110011001110110101000100010101111001010000100011221212111121222222212221121212211211221112122212211111111212221122122111111111111111111", "positions_angstrom": [[0.867, 1.869, 14.819], [0.514, 7.755, 8.177], [7.578, 5.099, 6.216], [5.448, 2.96, 7.57], [10.219, 10.179, 11.097], [6.96, 9.418, 5.998], [7.59, 4.944, 14.721], [8.966, 5.522, 14.026], [2.61, 0.574, 9.626], [1.35, 4.02, 5.631], [3.591, 1.789, 14.378], [0.034, 3.964, 6.616], [1.253, 1.434, 9.89], [4.678, 9.259, 12.805], [3.249, 5.728, 5.862], [6.077, 6.374, 8.469], [7.47, 6.648, 5.642], [9.855, 6.133, 9.917], [10.203, 1.028, 10.244], [3.808, 7.034, 6.626], [6.229, 4.22, 10.254], [9.298, 2.188, 11.0], [5.039, 7.69, 5.797], [7.696, 2.443, 10.79], [0.962, 6.8, 11.892], [9.097, 7.83, 11.75], [6.912, 1.024, 10.845], [3.009, 4.783, 13.47], [6.71, 7.757, 7.902], [0.316, 5.029, 7.807], [6.726, 10.241, 9.829], [4.124, 9.266, 11.24], [4.504, 6.445, 8.0], [2.979, 3.756, 7.703], [7.909, 0.202, 16.595], [3.142, 0.043, 11.078], [6.798, 3.558, 11.687], [4.164, 3.02, 8.527], [9.945, 6.431, 11.488], [8.366, 9.635, 13.457], [4.05, 3.232, 5.379], [1.97, 6.092, 9.628], [5.555, 2.891, 5.964], [8.228, 8.104, 13.145], [9.461, 0.794, 8.81], [3.743, 1.508, 8.935], [9.966, 0.881, 7.28], [5.346, 9.443, 10.222], [0.534, 10.145, 6.968], [2.902, 4.169, 6.111], [2.411, 9.718, 8.707], [6.229, 5.85, 10.016], [6.595, 4.036, 5.451], [4.409, 4.274, 14.063], [0.008, 2.388, 7.003], [5.929, 8.897, 15.017], [6.722, 7.54, 12.89], [3.225, 5.537, 12.025], [3.292, 7.912, 11.002], [0.559, 6.25, 8.818], [9.084, 4.483, 6.05], [5.435, 8.048, 13.713], [1.488, 8.949, 7.621], [4.706, 3.772, 9.865], [8.576, 0.774, 6.47], [6.12, 1.372, 5.788], [6.996, 5.216, 7.751], [7.029, 0.372, 6.724], [2.402, 6.568, 11.131], [2.605, 8.134, 6.735], [6.599, 0.377, 8.349], [6.583, 7.89, 6.278], [1.289, 1.8, 16.948], [5.078, 8.897, 18.439], [6.162, 5.338, 22.367], [1.242, 0.09, 20.561], [3.764, 3.554, 18.249], [2.354, 8.837, 20.843], [8.852, 2.571, 14.449], [9.019, 3.588, 20.363], [5.406, 4.089, 17.295], [1.108, 5.307, 16.29], [8.96, 7.135, 14.214], [9.249, 3.542, 18.221], [3.719, 1.84, 22.332], [1.38, 8.775, 16.846], [-0.233, 0.086, 21.948], [3.772, 0.09, 20.367], [8.968, 1.839, 22.323], [2.356, 1.839, 20.852], [7.603, 5.337, 20.839], [8.966, 5.342, 22.319], [6.163, 8.833, 22.368], [2.545, 1.824, 18.695], [0.91, 1.838, 22.375], [5.018, 0.084, 21.952], [3.77, 3.587, 20.368], [2.57, 8.814, 18.615], [7.928, 7.202, 16.722], [6.489, 3.585, 20.56], [3.869, 7.156, 18.264], [5.017, 7.085, 21.946], [10.242, 4.851, 14.762], [5.017, 3.586, 21.953], [7.605, 1.837, 20.845], [7.841, 5.325, 18.593], [2.981, 5.356, 18.776], [1.24, 3.588, 20.562], [6.174, 2.476, 15.091], [5.313, 0.154, 16.69], [9.017, 7.086, 20.356], [6.49, 0.086, 20.558], [-0.131, 1.755, 18.427], [5.492, 6.848, 17.121], [6.49, 1.882, 17.058], [-0.235, 3.587, 21.951], [6.52, 8.778, 17.012], [2.353, 5.339, 20.846], [0.909, 5.34, 22.369], [9.021, 0.091, 20.36], [2.647, 0.164, 16.736], [3.768, 7.085, 20.362], [6.162, 1.834, 22.372], [3.974, 0.134, 18.282], [7.828, 1.814, 18.702], [-0.132, 8.82, 18.433], [9.216, 0.028, 18.225], [5.045, 1.868, 18.471], [2.659, 6.957, 16.709], [-0.09, 5.287, 18.182], [2.438, 3.6, 16.737], [-0.236, 7.087, 21.943], [0.162, 7.151, 16.524], [1.236, 7.088, 20.551], [3.72, 8.835, 22.318], [7.603, 8.836, 20.838], [6.859, 5.379, 16.753], [7.814, 8.929, 18.666], [6.487, 7.087, 20.55], [0.911, 8.834, 22.368], [9.342, 7.076, 18.168], [8.969, 8.838, 22.313], [3.718, 5.34, 22.323], [7.87, 3.477, 16.728], [2.223, 5.787, 14.581], [4.765, 2.867, 14.43], [2.293, 8.72, 15.009], [2.936, 7.196, 14.949], [9.198, 5.326, 12.414], [7.372, 3.317, 9.44], [0.076, -0.033, 16.544], [10.218, 3.174, 14.936], [4.314, 7.091, 14.233], [9.352, 0.515, 14.716], [7.556, 3.287, 14.908], [1.967, 3.583, 13.239], [7.921, 9.234, 10.019], [3.932, 10.257, 14.865], [9.127, 9.184, 10.85], [-0.022, 3.376, 16.561], [2.165, 2.351, 14.041]]}, "notes_on_the_results": {"known_limit": "Where our DFT code holds a lanthanide's 4f shell in the core, it uses pslibrary's PAW files with an added f projector. That projector was set by agreement with VASP, so a repeat in VASP isn't wholly independent. "}, "run_times": ["melt and quench of 2 cells with the learned potential PET-MAD, 64 runs (161 atoms): 2,638 to 6,477 s each on 4 vCPUs (AMD EPYC, Intel Xeon).", "r²SCAN relaxation in our DFT code, 128 runs (161 atoms): 132 to 972 s each on 16 vCPUs (AMD EPYC, Intel Xeon).", "HSE06 single point in our DFT code, 4 runs (161 atoms): 801 to 875 s each on 16 vCPUs (AMD EPYC, Intel Xeon)."]}